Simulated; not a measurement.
{"fragment": "SiCl", "formula": "SiCl", "face": "Mo(321)", "about": "Part of a network of reactions for the thermal atomic layer deposition of Mo on itself. The slab was cut from the crystal at rev-vdW-DF2's lattice (a = 3.149 Å), and is 8.2 Å thick, with its lowest 45% of atoms held. It has narrow (110) terraces, between close-packed steps. In rev-vdW-DF2's tests of this slab with Cl, CO and an adatom, a finer k-mesh than the energies' moved an energy of adsorption by up to 0.02 eV (0.9%), a wider cell (where the site was the same) by 0.010 eV (0.5%), and more held layers by 0.007 eV (0.4%), where the percentages are of those energies' mean size.", "method": "Plane-wave PAW DFT. rev-vdW-DF2 made the structures and vibrations, from starts that learned potentials proposed, and r²SCAN+rVV10, optB88-vdW and RPBE are single points on those structures. optB88-vdW is close kin to rev-vdW-DF2, so their agreement shows little, and RPBE has no dispersion, so it binds large fragments too weakly. A star marks what is adsorbed. Each fragment is alone in its cell on a clean face, where a film that grows is crowded and rough. Energies are electronic, with no zero-point energy unless they say so. The slab is Mo66, with its lowest 30 atoms held, in a cell of 1.11 nm² by 25 Å, with a dipole correction. Its k-mesh is 2×2 shifted for structures and 3×3 for energies, which are extrapolated from a Gaussian smearing of 0.2 eV. Each energy had a search for lower electronic states. rev-vdW-DF2's also tested for a magnet, and the other methods have spin only where it found one. Free molecules and solids were relaxed in rev-vdW-DF2 too, in cells and meshes of their own, and each method has one cutoff for them and the slab. Atoms count as bonded within 1.22 times the sum of their covalent radii plus 0.1 Å, and hollows of different stacking aren't told apart. Wavenumbers are with the slab held still, so by the reduced mass the stretch of a bond to one of its atoms is too low, by up to about half where that atom is much the lighter.", "search": "The learned potential PET-MAD relaxed 40 starts, which were made by docking it at random sites. It then tried 16 changes to the lowest. Another learned potential relaxed 48 more starts. DFT relaxed 2 of the proposed structures.", "known_errors": ["Against 9 binding energies of H, O and small molecules on Ru, Rh and Ir, derived from measurements, the mean absolute error was 0.33 eV (29% of the mean size) in rev-vdW-DF2, 0.49 (43%) in r²SCAN+rVV10, 0.33 (29%) in optB88-vdW and 0.29 (25%) in RPBE. In rev-vdW-DF2, all of them were too strong. RPBE's error is mostly that of NH₃ and two alkanes, which it binds too weakly or not at all. In rev-vdW-DF2, 7 differences between them of over 0.2 eV (0.61 on average) were 25% off, and 100% had the right sign. So rev-vdW-DF2 missed our pass mark (0.2 eV and 25%, with differences under 50% off and 85% right in sign). Trends between faces are barely tested. No measured case had a halogen, a precursor or a large ligand, or was on Mo or a compound.", "A random 75 early fragments were searched again, about three times as hard and from another seed. In rev-vdW-DF2 that found a state over 0.1 eV lower (3% of a mean formation energy) in 6 of them, by at most 0.8 eV. The larger ones among them had had about 50 to 65 starts on PET-MAD, where later ones have 112."], "first_starts_that_became_something_else_on_PET-MAD": {"Cl* + Si*": 31}, "formation_energy_eV": {"reaction": "SiH4(g) + HCl(g) → SiCl* + 2.5 H2(g)", "rev-vdW-DF2": -2.83, "r²SCAN+rVV10": -2.99, "optB88-vdW": -2.71, "RPBE": -2.33, "range": "0.66 eV, 24% of their mean size (0.28 eV without RPBE)", "signs": "agree"}, "in_rev-vdW-DF2": {"bonded": "Si to 6 Mo", "bonds_to_the_slab_Å": {"Si1–Mo(s)": [2.51, 2.55, 2.65, 2.75, 3.07, 3.11]}, "own_bonds_Å": {"Si1–Cl2": 2.12}, "bader_charge_e": -0.47, "bader_charges_e": {"Si1": 0.27, "Cl2": -0.74}, "work_function_eV": {"clean": 4.45, "with_it": 4.78}, "d_band_centre_of_the_bonded_atoms_when_clean_eV": -0.2, "largest_move_of_a_slab_atom_Å": 0.11, "wavenumbers_cm-1": "40 45 168 187 214 497", "structure_Å": "Si1 0.00 0.00 0.69; Cl2 -0.12 0.30 2.78; Mo(s) -1.08 0.36 -1.55; Mo(s) 0.99 -1.53 -1.36; Mo(s) -0.09 2.74 -0.69; Mo(s) 1.93 0.90 -0.71; Mo(s) -1.06 -2.34 0.02; Mo(s) -3.01 -0.43 0.02"}, "doubts": ["Some of these results are doubtful; see the notes after them."], "notes_on_the_results": {"doubts": ["In DFT 1 of its 2 starts didn't stay whole, and the lowest of those became Cl* + Si*, so this minimum may be a high and short-lived one, whose energy is no guide to how strongly the face binds it."]}, "run_times": ["a search for a fragment's poses with the learned potential PET-MAD (68 atoms): 137 s on 16 vCPUs (AMD EPYC).", "relaxations with a learned potential, and not DFT (68 atoms): 9 s on one shared H100.", "rev-vdW-DF2 relaxation of a slab, 3 runs (66 to 68 atoms): 29 to 217 s each on 16 vCPUs (AMD EPYC, Intel Xeon).", "rev-vdW-DF2 single point on a slab, with a search for lower electronic states, 3 runs (66 to 68 atoms): 16 to 602 s each on 16 vCPUs (AMD EPYC).", "r²SCAN+rVV10 single point on a slab, with a search for lower electronic states, 2 runs (66 to 68 atoms): 117 to 204 s each on 16 vCPUs (AMD EPYC).", "optB88-vdW single point on a slab, with a search for lower electronic states, 2 runs (66 to 68 atoms): 36 to 80 s each on 16 vCPUs (AMD EPYC, Intel Xeon).", "RPBE single point on a slab, with a search for lower electronic states, 2 runs (66 to 68 atoms): 34 to 78 s each on 16 vCPUs (AMD EPYC, Intel Xeon).", "rev-vdW-DF2 force constants of an adsorbate by finite differences in the DFT code (68 atoms): 156 s on 16 vCPUs (AMD EPYC)."]}